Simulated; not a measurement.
{"step": "Si3H8* + I* → SiH3SiH2SiH2* + HI*", "face": "TaSi₂(10-12)", "about": "Part of a network of reactions for the thermal atomic layer deposition of TaSi2 on itself. The slab was cut from the crystal at rev-vdW-DF2's lattice (a = 4.800, c = 6.586 Å), and is 7.6 Å thick, with its lowest 52% of atoms held and Si outermost. In rev-vdW-DF2 it had the lowest surface energy of 24 endings of 6 low-index faces that aren't polar, each in its smallest cell, at chemical potentials midway between those of the film's equilibria with its two neighbouring solids. In rev-vdW-DF2's tests of this slab with Cl, CO and an adatom, a finer k-mesh than the energies' moved an energy of adsorption by up to 0.009 eV (0.6%), a wider cell (where the site was the same) by 0.01 eV (0.7%), and more held layers by 0.06 eV (3.8%), where the percentages are of those energies' mean size.", "method": "Plane-wave PAW DFT in our DFT code. rev-vdW-DF2 made the structures and vibrations, from starts that learned potentials proposed, and r²SCAN+rVV10, optB88-vdW and RPBE are single points on those structures. optB88-vdW is close kin to rev-vdW-DF2, so their agreement shows little, and RPBE has no dispersion, so it binds large fragments too weakly. A star marks what is adsorbed. Each fragment is alone in its cell on a clean face, where a film that grows is crowded and rough. Energies are electronic, with no zero-point energy unless they say so. The slab is Ta27Si60, with its lowest 45 atoms held, in a cell of 1.53 nm² by 25 Å, with a dipole correction. Its k-mesh is 2×2 shifted for structures and 3×3 shifted for energies, which are extrapolated from a Gaussian smearing of 0.2 eV. Each energy had a search for lower electronic states. rev-vdW-DF2's also tested for a magnet, and the other methods have spin only where it found one. Wavenumbers are with the slab held still, so by the reduced mass the stretch of a bond to one of its atoms is too low, by up to about half where that atom is much the lighter. Reactants and products are each at their lowest found, and apart, from runs that aren't among those timed here. For a metal complex that any cycle doses, a whole silane, H2, O2, O3 and N2O, that is only among the forms in which it lands from the gas. Atoms count as bonded within 1.22 times the sum of their covalent radii plus 0.1 Å, and hollows of different stacking aren't told apart.", "search": "The learned potential PET-MAD began 18 scans and 40 guesses with the bonds half made, and refined the lowest, which it also tried at 24 other places. Another learned potential climbed from 32 copies of the lowest tops. DFT tried 1 of the lowest paths, and a lower one may exist. Moves between sites and conformers are taken to be faster than the step. One calculator jumped between all these structures, which is the likely cause of any warning on its trajectory's energy.", "known_errors": ["Against 15 barriers of small molecules on Ru, Rh, Ir and NiAl, derived from measurements (three are those of functionals that match molecular beams, one of them RPBE), the mean absolute error was 0.41 eV (46% of the mean size) in rev-vdW-DF2, 0.50 (55%) in r²SCAN+rVV10, 0.35 (39%) in optB88-vdW and 0.16 (18%) in RPBE. On average rev-vdW-DF2 put the 7 from the gas 0.56 eV (77%) too low, the 5 splittings on the surface 0.29 eV (31%) too low and the 3 recombinations 0.28 eV (22%) too high. In rev-vdW-DF2, 29 differences between them of over 0.2 eV (0.87 on average) were 58% off, and 86% had the right sign. So rev-vdW-DF2 missed our pass mark (0.2 eV and 25%, with differences under 50% off and 85% right in sign). RPBE met it. Trends between faces are barely tested. No measured case had a halogen, a precursor or a large ligand, or was on Mo or a silicide.", "A random 162 steps were searched again on PET-MAD alone, about three times as hard and from another seed. In rev-vdW-DF2 its top was over 0.1 eV lower (about 14% of a typical barrier) in 24, and that much higher in 11. Only 10 of the lower ones were converged saddles that lead to the products, and those were at most 0.5 eV lower.", "As a test of the program alone, VASP made r²SCAN+rVV10 single points on the same structures for 1099 steps of smaller fragments without spin. Its barriers differed from our DFT code's by a mean 0.004 eV (0.6% of their mean size), and by at most 0.03."], "outcome": "On the lowest proposed path DFT couldn't converge this step's saddle, so the barrier is only an estimate, which may be too high or too low. The top is no stationary point: DFT relaxed it with its reacting coordinates held where PET-MAD's path was highest, and with springs on any other bond within the adsorbate that was about to part. ", "reaction_energy_eV": {"rev-vdW-DF2": 0.67, "r²SCAN+rVV10": 0.69, "optB88-vdW": 0.78, "RPBE": 0.55, "range": "0.23 eV, 34% of their mean size (0.11 eV without RPBE)", "signs": "agree"}, "in_rev-vdW-DF2": {"apart": {"Si3H8*": "Si to 1 Si and 2 Ta; H to 1 Ta (×2)", "I*": "I to 1 Si and 2 Ta", "HI*": "no bond to the slab", "SiH3SiH2SiH2*": "Si to 1 Si and 1 Ta; H to 1 Ta (×3); Si to 1 Si and 2 Ta"}, "at_the_top": {"bonds_to_the_slab_Å": {"Si1–Si(s)": [2.58], "Si1–Ta(s)": [2.71, 2.72], "H2–Ta(s)": [1.91], "H3–Ta(s)": [1.9], "Si8–Si(s)": [2.36], "Si8–Ta(s)": [2.72], "H9–Ta(s)": [1.9], "I12–Ta(s)": [2.96], "I12–Si(s)": [3.05]}, "own_bonds_Å": {"Si1–H2": 1.7, "Si1–H3": 1.74, "Si1–H4": 1.51, "Si1–Si5": 2.36, "Si5–H6": 1.5, "Si5–H7": 1.5, "Si5–Si8": 2.36, "Si8–H9": 1.73, "Si8–H11": 1.5, "H10–I12": 1.81}, "bader_charge_e": -0.88, "bader_charges_e": {"Si1": 1.21, "Si5": 1.32, "Si8": 0.84, "I12": -0.06}, "work_function_eV": {"clean": 4.94, "with_it": 4.48}, "d_band_centre_of_the_bonded_atoms_when_clean_eV": 0.62, "largest_move_of_a_slab_atom_Å": 0.22, "wavenumbers_cm-1": "340i 23 65 77 86 114 155 190 208 232 314 379 403 430 483 494 538 573 578 593 617 652 682 686 851 881 926 955 1176 1391 1431 1432 2011 2079 2086 2108", "structure_Å": "Si1 0.00 0.00 1.30; H2 1.08 -1.31 1.21; H3 -0.77 1.48 0.80; H4 0.95 0.72 2.24; Si5 -1.66 -0.96 2.67; H6 -2.10 -0.08 3.81; H7 -1.08 -2.21 3.26; Si8 -3.57 -1.21 1.30; H9 -4.34 -2.57 0.55; H10 -3.16 -3.09 2.28; H11 -4.83 -0.84 2.02; I12 -3.23 -4.89 2.07; Ta(s) -0.43 1.26 -1.06; Ta(s) 0.93 -1.59 -0.68; Si(s) 2.01 0.87 -0.07; Ta(s) -3.67 -2.28 -1.20; Si(s) -2.89 0.26 -0.42; Ta(s) -2.29 -5.18 -0.72; Si(s) -4.61 -6.45 -0.17"}}, "notes_on_the_results": {"doubts": ["I* moves an atom of the slab by 1.39 Å, so it doesn't simply lie on the face as that was cut."]}, "run_times": ["a search for a fragment's poses with the learned potential PET-MAD (98 atoms): 548 s on 16 vCPUs (AMD EPYC).", "a search for a step's saddles with the learned potential PET-MAD (99 atoms): 2,358 s on 16 vCPUs (AMD EPYC).", "rev-vdW-DF2 search for a saddle and its ends in our DFT code, with the learned potential PET-MAD choosing the steps, 2 runs (99 atoms): 510 to 4,650 s each on 16 vCPUs (AMD EPYC).", "rev-vdW-DF2 relaxation of a slab in our DFT code (87 atoms): 36 s on 16 vCPUs (AMD EPYC).", "rev-vdW-DF2 single point on a slab in our DFT code, with a search for lower electronic states, 3 runs (87 to 99 atoms): 24 to 340 s each on 16 vCPUs (AMD EPYC).", "r²SCAN+rVV10 single point on a slab in our DFT code, with a search for lower electronic states, 2 runs (87 to 99 atoms): 135 to 155 s each on 16 vCPUs (AMD EPYC).", "optB88-vdW single point on a slab in our DFT code, with a search for lower electronic states, 2 runs (87 to 99 atoms): 43 to 91 s each on 16 vCPUs (AMD EPYC).", "RPBE single point on a slab in our DFT code, with a search for lower electronic states, 2 runs (87 to 99 atoms): 48 to 70 s each on 16 vCPUs (AMD EPYC).", "searches for saddles and their ends with a learned potential, and not DFT (99 atoms): 27 s on one shared H100.", "rev-vdW-DF2 force constants of an adsorbate by finite differences in our DFT code, 2 runs (99 atoms): 540 to 725 s each on 16 vCPUs (AMD EPYC)."]}